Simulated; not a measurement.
{"formula": "CsPb2Br5", "space_group": "I4/mcm", "property": "relaxed structure and ground state", "method": {"name": "RPBE", "program": "dft", "in_general": "The crystal is relaxed with density functional theory in a plane-wave PAW code, using RPBE, a GGA functional, with spin. DFT starts from a learned potential's guess (PET-MAD or PET-OMat) where that lies near the starting structure, and from the starting structure too where the guess goes far. A few collinear magnetic orders are tried wherever a moment survives, and the relaxation keeps the starting symmetry unless such an order lowers it. All this is at 0 K, for perfectly ordered crystals, without zero-point energy, spin–orbit coupling, a Hubbard U or long-range dispersion forces.", "caveats": ["Spin–orbit coupling, which is left out, may narrow this gap. In our tests on 186 insulators with lead, pooled over methods from PBE and r²SCAN to hybrids and G₀W₀, it took 0.3 eV off the gap in the median, and up to 1.4."]}, "structure": {"cell": {"a": 8.956, "c": 17.047}, "sites": [["Cs", "4a", 0, 0, 0.25], ["Pb", "8h", 0.1844, 0.6844, 0], ["Br", "4c", 0, 0, 0], ["Br", "16l", 0.1572, 0.6572, 0.3796]], "relaxed_in": "RPBE", "starting_structure": "a calculated one from the Materials Project", "before_relaxation": {"space_group": "I4/mcm", "cell": {"a": 8.537, "c": 15.586}, "sites": [["Cs", "4a", 0, 0, 0.25], ["Pb", "8h", 0.1674, 0.6674, 0], ["Br", "4c", 0, 0, 0], ["Br", "16l", 0.1538, 0.6538, 0.3736]]}}, "values": {"volume_Å3_per_atom": 42.73, "density_g_per_cm3": 4.6, "formation_energy_eV_per_atom": -1.166, "band_gap_eV": 3.13, "least_direct_gap_eV": 3.13, "magnetic_order": "none"}, "notes_on_the_results": {"notes": ["Relaxed CsPb₂Br₅: space group I4/mcm, 16 atoms in the primitive cell, 42.73 Å³ per atom, 4.60 g/cm³", "Neighbours: Cs has 10 Br (8 at 4.04 and 2 at 4.26 Å). Pb has 4 Br (2 at 2.87 and 2 at 3.27 Å, the nearest two 91° apart) [PbBr₄, all to one side, with angles of 80, 91 and 151°; 4 more Br at 3.69 Å]. Br1 has 4 Pb at 3.27 Å and 2 Cs at 4.26 Å. Br2 has 1 Pb at 2.87 Å and 2 Cs at 4.04 Å.", "Formation energy: −1.166 eV per atom, from bcc Cs (space group Im-3m), fcc Pb (space group Fm-3m) and solid Br₂ (space group Cmce).", "Magnetism: no moments survive from a start with parallel spins.", "Band gap (RPBE): 3.13 eV, direct, at the zone-boundary point k = (0, 0, 1). The valence bands are as high at a point near k = (0.5, 0, 0), to within 0.01 eV. Spin–orbit coupling, which is left out, may narrow this gap. In our tests on 186 insulators with lead, pooled over methods from PBE and r²SCAN to hybrids and G₀W₀, it took 0.3 eV off the gap in the median, and up to 1.4. Here k is in the reciprocal axes of the conventional cell."]}, "run_times": {"this_calculation": ["The learned potential PET-MAD, first guess at the structure, which DFT may not use (16 atoms): 8 s on 4 vCPUs (AMD EPYC).", "RPBE single point (16 atoms, 16 k-points, spin-polarised): 9 s on 4 vCPUs (AMD EPYC).", "RPBE relaxation, 2 runs (16 atoms, 16 k-points): 7 s (2 steps) and 17 s (8 steps) on 4 vCPUs (AMD EPYC).", "RPBE relaxation (16 atoms, 75 k-points, 2 steps): 5 s on 16 vCPUs (AMD EPYC).", "RPBE single point with band energies, 3 runs (16 atoms, 16 k-points): from 12 s (bands at 11 k-points) to 20 s (bands at 29 k-points) on 4 vCPUs (AMD EPYC), summing to 46 s.", "Together these used 7.1 vCPU-minutes."]}}